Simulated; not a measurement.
{"what": "The passage of one Nb atom through monolayer 1T-ZrS₂ with one S vacancy in the upper face.", "series": ["Metals through monolayer 1T-ZrS₂ with one S vacancy in the upper face (the metal changes)", "Nb through openings in monolayer 1T-ZrS₂ (the opening changes)", "Nb through sheets with one chalcogen vacancy in the upper face (the sheet changes)"], "method": "Plane-wave PAW DFT in our DFT code, with a smooth cutoff about 330 eV, Gaussian smearing of 0.01 eV, a dipole correction and a search for lower electronic states at each minimum and top. Structures, and every value that names no other method, are from r²SCAN+rVV10 on Γ alone, at its own lattice constant. The values of HSE06+rVV10, rev-vdW-DF2, RPBE are single points at those structures, and not their own minima or saddles. HSE06's rVV10 has our DFT code's own fitted damping. RPBE has no dispersion. Each value under energies includes the change that r²SCAN+rVV10 gave on a Γ-centred 3×3 k-mesh. The periodic cell is neutral, with one guest, and the sheet free-standing, with no substrate, metal film or field. Energies are static, with no zero-point or thermal terms, and with collinear spin and no spin–orbit coupling.", "search": "The learned potential PET-MAD-S 1.6 proposed the structures: it dropped the atom on up to ten spots of each face (or of one, where they're alike) and put it at 16 random places in the sheet, all within 2.7 Å of the defect's middle, and relaxed 14 ways through, of which 3 had their minima relaxed in DFT. The minima and tops given here were then relaxed in r²SCAN+rVV10, with every atom free and the cell fixed, the tops by a climbing elastic band. The atom was also dropped into the widest channel in r²SCAN+rVV10 itself. The path is the lowest over all those hops, which may be joined through copies by symmetry. Hops that looked far lower than the highest weren't climbed. No path was tried on which the atom stays behind in place of one of the sheet's, so a lower route may exist.", "lab_check": "The barriers are unchecked, as we found no measured one for a metal's passage through a known opening. Against related measurements, mostly on supported sheets or bulk crystals, r²SCAN+rVV10 missed two of our marks. Taking a top under the free atom's energy plus 0.3 eV as passable, it gave 4 of 5 reported outcomes (3 of them inferred with DFT's help), but not the only one that was blocked, Au at bilayer silica. For K on graphene it gave a binding 46% (0.46 eV) stronger, and a height just over 7% lower, than those on graphite, against marks of 25% and 7%. It met our marks on 6 bond lengths in graphene's holes (1.2% off on average; 4 are EXAFS fits of N-doped carbon powders) and on adatoms' sites and magnetism (5 of 6 right, but not Co's site).", "known_errors": "The search can miss a lower path or minimum. A second one, with other random starts and twice the effort, moved 5 of 58 random cases' barriers by over 0.1 eV: one down by 0.4 eV (53%), and four up by 8 to 14%. Another learned potential led DFT to a barrier over 0.1 eV lower in 2 of 27 (by 4 to 5%), and to such a deeper minimum in 1 of 28 (by 7% of its binding). Cells about twice as large moved 10 barriers by 0.05 eV on average (1.5% of their mean, but 45% of the smallest), and their binding energies by up to 7%, though the cases that depend most on the k-mesh weren't among them. In 4 cases VASP, on the same structures, differed by up to 0.02 eV in the barrier (at most 8%) and up to 0.13 eV in the binding energy (29% of that one).", "definitions": "A minimum counts if the guest has pulled none of the sheet's atoms from its place and lies within 3.5 Å of the defect's axis, or else only where no other was found. A landing is the lowest such one that an atom dropped from that side relaxed into, which can lie within the sheet, or at which the proposed paths stopped at over 1.9 Å from the middle on that side, if the way from there has the same top. A barrier is the path's top over that landing, so it leaves out the energy to get away again afterwards. The binding energy is the free atom's and the empty sheet's, less that of the deepest minimum that counts, which needn't lie on the path. A height is over the sheet's middle plane, as that lies about the atom. The solid metal is bcc Nb.", "empty_sheet": {"cell": "Zr16S31", "unstrained_lattice_constant_A": 3.678, "faces_are_alike": false, "widest_straight_channel_radius_to_the_nuclei_A": 2.06, "cell_moment_muB": {"r²SCAN+rVV10": 0.0, "HSE06+rVV10": 0.0, "rev-vdW-DF2": 0.0, "RPBE": 0.0}, "highest_filled_and_lowest_empty_level_from_the_upper_vacuum_eV": {"r²SCAN+rVV10": [-5.3, -5.15], "HSE06+rVV10": [-5.33, -5.0]}, "about": "This is the lowest form that was found from starts near the plain cut. One whose atoms have hopped to other sites could be lower.", "largest_move_as_the_opening_relaxed_A": 0.44}, "free_atom_moment_muB": {"r²SCAN+rVV10": 5.0, "HSE06+rVV10": 5.0, "rev-vdW-DF2": 5.0, "RPBE": 5.0}, "energies": {"barrier_from_above_eV": {"r²SCAN+rVV10": 1.52, "HSE06+rVV10": 1.47, "rev-vdW-DF2": 1.17, "RPBE": 1.13}, "barrier_from_below_eV": {"r²SCAN+rVV10": 2.27, "HSE06+rVV10": 2.27, "rev-vdW-DF2": 1.98, "RPBE": 1.91}, "binding_energy_eV": {"r²SCAN+rVV10": 5.41, "HSE06+rVV10": 5.58, "rev-vdW-DF2": 5.99, "RPBE": 5.09}, "top_over_the_free_atom_eV": {"r²SCAN+rVV10": -3.14, "HSE06+rVV10": -3.3, "rev-vdW-DF2": -4.01, "RPBE": -3.18}, "deepest_minimum_over_the_solid_metal_eV": {"r²SCAN+rVV10": 1.35}, "top_over_the_solid_metal_eV": {"r²SCAN+rVV10": 3.62}, "deepest_minimum_over_an_adatom_on_the_perfect_sheet_eV": {"r²SCAN+rVV10": -0.42, "HSE06+rVV10": -0.56, "rev-vdW-DF2": -0.21, "RPBE": -0.17}, "top_over_an_adatom_on_the_perfect_sheet_eV": {"r²SCAN+rVV10": 1.85, "HSE06+rVV10": 1.71, "rev-vdW-DF2": 1.78, "RPBE": 1.74}}, "rates": {"about": "log₁₀ of the passages a second of an atom at the upper landing, by Arrhenius's law with an assumed, and not calculated, attempt frequency of 10¹³ per second. It leaves out getting away on the far side, and the atom's leaving by easier ways.", "at_100_C": {"r²SCAN+rVV10": -7.5, "HSE06+rVV10": -6.9, "rev-vdW-DF2": -2.8, "RPBE": -2.3, "spread_in_decades": 5.3}, "at_400_C": {"r²SCAN+rVV10": 1.6, "HSE06+rVV10": 2.0, "rev-vdW-DF2": 4.2, "RPBE": 4.5, "spread_in_decades": 2.9}}, "landing_from_above": {"height_A": 2.19, "nearest_neighbours_A": {"S": [2.37, 2.38], "Zr": [2.96, 2.96, 3.2]}, "guest_hirshfeld_moment_muB": 0.76, "guest_bader_charge_e": 0.57, "largest_move_of_a_sheet_atom_A": 0.47, "cell_moment_muB": {"r²SCAN+rVV10": 1.0, "HSE06+rVV10": 1.0, "rev-vdW-DF2": 1.0, "RPBE": 1.0}, "highest_filled_and_lowest_empty_level_from_the_upper_vacuum_eV": {"r²SCAN+rVV10": [-5.35, -4.76], "HSE06+rVV10": [-5.48, -4.61]}}, "landing_from_below": {"height_A": -2.07, "nearest_neighbours_A": {"S": [2.36, 2.36, 2.36], "Zr": [2.97, 2.97, 2.97]}, "guest_hirshfeld_moment_muB": 0.15, "guest_bader_charge_e": 0.82, "largest_move_of_a_sheet_atom_A": 0.29, "cell_moment_muB": {"r²SCAN+rVV10": 1.0, "HSE06+rVV10": 1.0, "rev-vdW-DF2": 1.0, "RPBE": 1.0}, "about_the_moments": "On the finer k-mesh r²SCAN+rVV10 gives the cell 0.78 μB, so these moments, and the splitting of any levels, come partly from the coarser one.", "highest_filled_and_lowest_empty_level_from_the_upper_vacuum_eV": {"r²SCAN+rVV10": [-5.42, -5.21], "HSE06+rVV10": [-5.47, -5.08]}}, "top_of_the_path": {"height_A": -1.48, "nearest_neighbours_A": {"S": [2.36, 2.44, 2.5, 2.72], "Zr": [2.77, 3.21, 3.42]}, "guest_hirshfeld_moment_muB": 0.4, "guest_bader_charge_e": 1.04, "sheet_bonds_opened": ["S–Zr from 2.61 to 3.78 Å", "S–Zr from 2.54 to 4.43 Å"], "largest_move_of_a_sheet_atom_A": 2.01, "cell_moment_muB": {"r²SCAN+rVV10": 1.0, "HSE06+rVV10": 1.0, "rev-vdW-DF2": 1.0, "RPBE": 1.0}, "highest_filled_and_lowest_empty_level_from_the_upper_vacuum_eV": {"r²SCAN+rVV10": [-5.08, -4.94], "HSE06+rVV10": [-5.16, -4.8]}, "energy_of_bending_the_sheet_alone_eV": 4.15}, "path": {"about": "From above to below, in r²SCAN+rVV10, without the finer mesh. Energies count from the landing from above, and the images' include the smearing's entropy.", "steps": [{"minimum_eV": 0.0, "height_A": 2.19, "nearest_neighbours_A": {"S": [2.37, 2.38], "Zr": [2.96, 2.96, 3.2]}}, {"hop": "climbed", "top_eV": 0.43, "images_height_A": [2.19, 2.07, 1.75, 1.38, 1.38, 1.37, 1.35, 1.31], "images_eV": [0.0, 0.17, 0.43, 0.12, 0.14, 0.11, -0.02, -0.09], "images_cell_moment_muB": [1.0, 1.0, 1.0, 1.0, 1.0, 1.0, 1.0, 1.0]}, {"minimum_eV": -0.09, "height_A": 1.31, "nearest_neighbours_A": {"S": [2.45, 2.55, 2.63, 2.68], "Zr": [2.81, 2.94, 2.98]}}, {"hop": "climbed", "top_eV": 1.2, "images_height_A": [1.31, 1.28, 1.0, 1.19, 0.7, 0.29, 0.41, 0.1, 0.29], "images_eV": [-0.09, 0.6, 1.11, 1.2, 1.12, 1.02, 0.83, 0.6, 0.34], "images_cell_moment_muB": [1.0, 1.0, 1.0, 1.0, 1.0, 1.0, 1.0, 1.0, 3.0]}, {"minimum_eV": 0.34, "height_A": 0.29, "nearest_neighbours_A": {"S": [2.41, 2.45, 2.45, 2.49, 2.62], "Zr": [2.89, 3.24, 3.26]}}, {"hop": "climbed", "top_eV": 1.12, "images_height_A": [0.29, 0.1, 0.5, 0.44, 0.36, 0.28], "images_eV": [0.34, 0.61, 0.57, 0.85, 1.12, 0.98], "images_cell_moment_muB": [3.0, 3.0, 1.0, 1.0, 1.0, 1.0]}, {"minimum_eV": 0.98, "height_A": 0.28, "nearest_neighbours_A": {"S": [2.44, 2.54, 2.55, 2.57, 2.63, 2.68], "Zr": [2.98, 2.98, 3.0]}}, {"hop": "climbed", "top_eV": 1.1, "images_height_A": [0.28, -0.17, -0.44, -0.38, -0.81, -1.11, -1.28, -1.31], "images_eV": [0.98, 1.0, 0.88, 0.89, 1.1, 0.8, 0.18, -0.09], "images_cell_moment_muB": [1.0, 1.0, 1.0, 1.0, 1.0, 1.0, 1.0, 1.0], "its_dips_relaxed": [{"minimum_eV": 0.8, "height_A": -0.81, "nearest_neighbours_A": {"S": [2.41, 2.42, 2.48, 2.52, 2.63], "Zr": [3.01, 3.22, 3.33]}}]}, {"minimum_eV": -0.09, "height_A": -1.31, "nearest_neighbours_A": {"S": [2.45, 2.55, 2.63, 2.68], "Zr": [2.81, 2.94, 2.97]}}, {"hop": "climbed", "images_height_A": [-1.31, -1.35, -1.48, -1.86, -2.03, -1.69, -1.89, -2.07], "images_eV": [-0.09, 0.49, 1.31, 0.92, 0.43, 0.69, -0.32, -0.87], "images_cell_moment_muB": [1.0, 1.0, 1.0, 1.0, 1.0, 1.0, 1.0, 1.0], "its_dips_relaxed": [{"minimum_eV": 0.42, "height_A": -2.05, "nearest_neighbours_A": {"S": [2.33, 2.43, 2.43], "Zr": [2.6, 3.34]}}]}, {"minimum_eV": -0.87, "height_A": -2.07, "nearest_neighbours_A": {"S": [2.36, 2.36, 2.36], "Zr": [2.97, 2.97, 2.97]}}], "crosses_this_far_from_the_axis_A": 2.0, "higher_paths_tops_eV": [1.7, 1.76]}, "structures": {"about": "Cartesian positions in Å, from r²SCAN+rVV10, of the guest and of 24 of the sheet's atoms about its way.", "cell": [[14.714, 0.0, 0.0], [-7.357, 12.742, 0.0], [0.0, 0.0, 17.0]], "empty": ["Zr -2.12 1.22 -0.30", "S -1.79 -1.03 -1.42", "S -1.84 3.08 1.37", "S -3.85 2.22 -1.59", "Zr 0.00 -2.44 -0.30", "S 1.75 -3.13 1.37", "S 0.00 -4.44 -1.59", "Zr 2.12 1.22 -0.30", "S 3.59 0.05 1.37", "S 1.79 -1.03 -1.42", "Zr 0.00 4.25 0.01", "S 1.84 3.08 1.37", "S 0.00 2.06 -1.42", "S -1.85 5.32 -1.41", "Zr 3.68 -2.12 0.01", "Zr 5.59 1.06 0.07", "S 5.53 -1.05 -1.41", "Zr 3.71 4.32 0.07", "S 5.50 3.18 1.52", "S 3.85 2.22 -1.59", "S 1.85 5.32 -1.41", "S -3.59 0.05 1.37", "Zr -3.68 -2.12 0.01", "S -1.75 -3.13 1.37"], "landing_from_above": ["Nb 0.00 1.66 1.91", "Zr -1.79 1.14 -0.39", "S -1.81 -1.10 -1.53", "S -1.83 3.08 1.40", "S -3.80 2.22 -1.50", "Zr 0.00 -2.36 -0.25", "S 1.75 -3.11 1.41", "S 0.00 -4.41 -1.46", "Zr 1.79 1.14 -0.39", "S 3.45 0.06 1.35", "S 1.81 -1.10 -1.53", "Zr 0.00 4.17 -0.08", "S 1.83 3.08 1.41", "S 0.00 2.26 -1.85", "S -1.88 5.37 -1.45", "Zr 3.68 -2.11 0.01", "Zr 5.49 1.09 0.10", "S 5.52 -1.03 -1.37", "Zr 3.62 4.22 0.03", "S 5.48 3.18 1.54", "S 3.80 2.22 -1.50", "S 1.88 5.37 -1.45", "S -3.45 0.06 1.35", "Zr -3.68 -2.11 0.01", "S -1.75 -3.11 1.41"], "landing_from_below": ["Nb 0.00 0.00 -2.20", "Zr -1.93 1.12 -0.24", "S -1.98 -1.14 -1.61", "S -1.83 3.08 1.40", "S -3.73 2.15 -1.54", "Zr 0.00 -2.23 -0.24", "S 1.75 -3.12 1.40", "S 0.00 -4.31 -1.54", "Zr 1.93 1.12 -0.24", "S 3.58 0.04 1.40", "S 1.98 -1.14 -1.60", "Zr 0.00 4.25 0.04", "S 1.83 3.08 1.40", "S 0.00 2.29 -1.60", "S -1.86 5.34 -1.40", "Zr 3.68 -2.12 0.05", "Zr 5.54 1.05 0.05", "S 5.55 -1.06 -1.40", "Zr 3.68 4.27 0.05", "S 5.50 3.18 1.49", "S 3.73 2.15 -1.53", "S 1.86 5.34 -1.40", "S -3.58 0.04 1.40", "Zr -3.68 -2.13 0.04", "S -1.76 -3.12 1.40"], "top_of_the_path": ["Nb 1.18 1.01 -1.30", "Zr -1.92 1.24 -0.51", "S -0.86 -0.73 -1.69", "S -1.84 3.07 1.18", "S -3.81 2.17 -1.78", "Zr -0.08 -2.51 -0.05", "S 1.71 -3.46 1.57", "S 0.05 -4.35 -1.61", "Zr 2.40 1.54 1.13", "S 4.22 -0.02 2.05", "S 1.40 -0.61 0.51", "Zr 0.11 4.04 -0.14", "S 1.80 3.77 1.82", "S -0.39 2.56 -2.15", "S -1.86 5.36 -1.58", "Zr 3.73 -2.16 0.63", "Zr 5.63 1.01 0.17", "S 5.20 -1.12 -1.18", "Zr 3.67 4.35 0.00", "S 5.50 3.23 1.47", "S 3.51 1.91 -1.12", "S 1.89 5.24 -1.59", "S -3.46 -0.04 1.03", "Zr -3.92 -2.28 -0.08", "S -1.93 -3.20 1.29"]}, "run_times": ["relaxation with r²SCAN+rVV10 in our DFT code (3 atoms): 7 s on 8 vCPUs (AMD EPYC).", "starting structures, relaxed by the learned potential PET-MAD-S 1.6 (47 atoms): 32 s on 4 vCPUs (AMD EPYC).", "r²SCAN+rVV10 relaxations in our DFT code, with searches for lower electronic states, 33 runs (47 to 48 atoms): 45 to 934 s each on 16 vCPUs (AMD EPYC, Intel Xeon).", "a search for resting places and paths, by the learned potential PET-MAD-S 1.6 (48 atoms): 1,234 s on 8 vCPUs (AMD EPYC).", "r²SCAN+rVV10 climbing elastic band in our DFT code, with a search for lower electronic states at its top, 12 runs (48 atoms): 523 to 1,991 s each on 16 vCPUs (AMD EPYC, Intel Xeon).", "single points in our DFT code, with searches for lower electronic states, by r²SCAN+rVV10, rev-vdW-DF2, RPBE, 5 runs (1 to 48 atoms): 87 to 552 s each on 16 vCPUs (AMD EPYC, Intel Xeon).", "HSE06+rVV10 single point in our DFT code, started from r²SCAN+rVV10's, with searches for lower electronic states, 3 runs (48 atoms): 25 to 42 s each on one H100.", "single points in our DFT code, with searches for lower electronic states, by r²SCAN+rVV10 (47 atoms): 172 s on 16 vCPUs (Intel Xeon).", "HSE06+rVV10 single point in our DFT code, started from r²SCAN+rVV10's, with searches for lower electronic states, 2 runs (1 to 47 atoms): 16 to 36 s each on one H200.", "r²SCAN+rVV10 relaxation of the solid metal in our DFT code (1 atoms): 13 s on 8 vCPUs (AMD EPYC)."]}